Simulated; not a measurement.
{"formula": "LaAgTe2", "space_group": "P2_1/c", "property": "electronic permittivity and Born charges", "method": {"name": "HSE06 perturbation theory, with the ions held, on the structure from r²SCAN+rVV10", "program": "dft", "known_error": "In our tests of HSE06 on 19 crystals without moments, the electronic permittivity was typically 2% from the measured one, and at worst 35% too low."}, "notes": ["The indices and the reflectance, at normal incidence, hold well below the gap and above the vibrations, and the polarisability is by Clausius and Mossotti's relation. A single permittivity is a mean over directions, and the single index and the reflectance follow from the mean electronic permittivity. The principal indices are listed lowest first, and the birefringence is their spread.", "Tensors have x along a and y in the plane of a and b, and a Born tensor is that of the atom at its site's listed position, with a row for each direction of the field. An element's sites are numbered in the structure's order.", "The structure's stability wasn't tested in HSE06.", "The values leave out spin–orbit coupling.", "The remaining notes are on the crystal's structure and ground state.", "r²SCAN+rVV10 puts Cu's and Ag's filled d levels too high, so such a compound's gap is typically 0.6 to 1.1 eV too narrow, and can close.", "With spin–orbit coupling a gap in r²SCAN+rVV10 is usually too narrow, so it needn't be nearer the real one than the gap without."], "caution": "Some of these results are doubtful; see the notes after them.", "structure": {"cell": {"a": 7.352, "b": 8.204, "c": 7.942, "beta": 96.54}, "sites": [["Ag", "4e", 0.066, 0.1635, 0.0402], ["La", "4e", 0.3036, 0.5429, 0.2008], ["Te", "4e", 0.1125, 0.6023, 0.7891], ["Te", "4e", 0.4302, 0.225, 0.9986]], "relaxed_in": "r²SCAN+rVV10", "starting_structure": "a calculated one from the Alexandria database"}, "values": {"electronic_permittivity": 9.95, "refractive_index": 3.15, "principal_refractive_indices": [3.066, 3.169, 3.226], "birefringence": 0.16, "reflectance_below_the_gap": 0.269, "electronic_polarisability_Å3_per_formula_unit": 21.3, "electronic_permittivity_tensor": [[9.49, 0, 0.29], [0, 10.0, 0], [0.29, 0, 10.3]], "born_charges_e": [{"site": "Ag", "mean": 0.94, "tensor": [[0.78, -0.04, 0.06], [-0.05, 0.86, -0.21], [0, -0.13, 1.17]]}, {"site": "La", "mean": 4.28, "tensor": [[4.07, 0.04, 0.08], [0.13, 4.57, -0.02], [0.12, -0.16, 4.19]]}, {"site": "Te1", "mean": -2.62, "tensor": [[-2.4, -0.51, -0.39], [-0.61, -2.55, 0.05], [-0.11, 0.14, -2.92]]}, {"site": "Te2", "mean": -2.59, "tensor": [[-2.45, -0.18, 0.25], [-0.17, -2.88, -0.25], [-0.01, -0.34, -2.44]]}]}, "ground_state": {"method": "r²SCAN+rVV10", "program": "dft", "energy_above_hull_meV_per_atom": 6, "magnetic_order": "none"}, "notes_on_the_results": {"notes": ["Those differ slightly, which adds to the error of any difference between the runs, and can by itself fail a check.", "The field's k-mesh was a little too coarse. So HSE06's response is corrected by two thirds of the change that r²SCAN shows from that mesh to a converged one, since HSE06's electronic permittivity changed by about that share in our tests. Uncorrected, the mean electronic permittivity is 9.72.", "Where the gap without exact exchange is narrow or closed, as it is here, HSE06's electronic permittivity can be far off."]}, "run_times": {"this_property": ["HSE06 single point (16 atoms, 3×3×3 k-mesh): 27 s on 16 vCPUs (AMD EPYC).", "HSE06 DFPT permittivity and Born charges with their ground state (16 atoms, 3×3×3 k-mesh): 33 min on 32 vCPUs (Intel Xeon).", "r²SCAN DFPT permittivity and Born charges with their ground state (16 atoms, 3×3×3 k-mesh): 1.9 min on 16 vCPUs (AMD EPYC).", "r²SCAN DFPT permittivity and Born charges with their ground state (16 atoms, 54 k-points, 160-point k-mesh for the density and further k-points of its own for the field's response): 6.2 min on 16 vCPUs (Intel Xeon).", "Together these used 20 vCPU-hours."]}}